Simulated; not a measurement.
{"formula": "Ca3Pd2Zn2", "space_group": "Pbcm", "property": "orbital make-up of the electronic states", "method": {"name": "r²SCAN, with Löwdin's projections of the states", "program": "our DFT code", "known_error": "In our tests on 61 crystals, our DFT code and VASP agreed within 0.05 eV on a centre and 1 point on a share nine times in ten, but another choice of orbitals often changes a share by 10 to 60% of itself, and typically moves a centre by 0.1 eV, or by 0.3 for an early metal's d and 0.7 for a metal's p."}, "notes": ["Our DFT code projects the states on free atoms' orbitals, made orthogonal by Löwdin's method, and our own script averages over energy, so counts and shares are approximate.", "A shell's centre is the mean energy of the middle 80% of its filled states, over all its element's atoms, and its marks are the means around their 10% and 90% points. Its count includes its share of the bonds, so a formally empty shell has one too.", "In our tests against measurement (in arXiv:1505.05245 and arXiv:2007.11150), r²SCAN put the d states of Zn and Cd 1.6 to 3.2 eV too high.", "Energies are from the Fermi level, and states are counted down to −12 eV, or −17 for Zn 3d. A shell may have gaps between its marks, so its centre is a mean and needn't be a level. Weight in a distant band can pull a mark far out, and the centre too.", "Densities of states are of both spins, and are converged to about 5%, except beside narrow peaks and in dips. Those at the Fermi level are averaged over about 0.1 eV, so beside a steep edge they take in its tail.", "The empty d shell of Ca is projected on for the shares, and not for the counts.", "The d shell of Ca is wide enough to take in part of the neighbours' states, so its weight at the Fermi level can be too high."], "caution": "Some of these results are doubtful; see the notes after them.", "values": {"filled_shells": {"Pd 4d": {"electrons_per_atom": 9.7, "centre_eV": -3.08, "lower_mark_eV": -4.0, "upper_mark_eV": -2.4}, "Zn 3d": {"electrons_per_atom": 10.0, "centre_eV": -7.27, "lower_mark_eV": -7.4, "upper_mark_eV": -7.2}}, "states_at_the_fermi_level_per_eV_per_atom": 0.47, "mean_states_per_eV_per_atom_in_ranges_from_the_fermi_level": {"−1.5 to 0 eV": 0.39, "−0.3 to 0 eV": 0.44, "0 to 0.3 eV": 0.52, "0 to 1.5 eV": 0.61}, "shares_at_the_fermi_level_percent": {"Ca 3d": 38, "Pd 4d": 7, "the rest": 54}, "states_at_the_fermi_level_per_eV_per_atom_of_its_element": {"Ca 3d": 0.42, "Pd 4d": 0.11, "Zn 3d": 0.007}}, "structure": {"cell": {"a": 5.73, "b": 7.877, "c": 13.986}, "sites": [["Ca", "4d", 0.1288, 0.2476, 0.25], ["Ca", "8e", 0.3585, 0.6029, 0.0984], ["Pd", "8e", 0.137, 0.5334, 0.5925], ["Zn", "4c", 0.1254, 0.25, 0], ["Zn", "4d", 0.3519, 0.8997, 0.25]], "relaxed_in": "r²SCAN", "starting_structure": "a guess, made by putting other elements into another crystal's structure, and relaxing or resizing it with learned potentials"}, "ground_state": {"method": "r²SCAN", "program": "our DFT code", "energy_above_hull_meV_per_atom": 0, "magnetic_order": "none"}, "notes_on_the_results": {"notes": ["Within 1.5 eV of the Fermi level the density of states, per eV and atom and averaged over about 0.1 eV, is highest (0.93) at the upper end of that range. Within 1.5 eV of the Fermi level it is lowest (0.32) at −1.40 eV.", "The rest of the states lies in shells that aren't named, such as most elements' outer s, or in no orbital, as between the atoms. At the Fermi level it is so large that the named shells are a poor description. Most metals' empty p shells aren't projected on, so their neighbours' counts and shares take in part of that weight."]}, "run_times": {"this_property": ["Our DFT code, r²SCAN single point with density of states, 2 runs (28 atoms, 90 k-points, 540-point k-mesh for the density of states): 1.9 to 3.4 min each on 16 vCPUs (Intel Xeon).", "Of these, the runs added for the analysis of the shells (methods run: r²SCAN) used 54 vCPU-minutes.", "Of these, the runs added for the analysis of the Fermi level (methods run: r²SCAN) used 30 vCPU-minutes.", "A calculation may also rest on runs that weren't added for it."]}}